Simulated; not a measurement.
{"formula": "Rb2MgH4", "space_group": "Pnma", "property": "Raman spectrum", "method": {"name": "harmonic modes at Γ, from force constants, Born charges and Raman tensors by perturbation theory in r²SCAN, with Placzek's formula for a powder's areas at 532 nm and 300 K, off resonance", "program": "The DFT code, with our own scripts for the modes, their symmetries and their areas", "known_error": "In our tests on 40 insulators, half of 110 measured Raman lines were met within 1.4%, and nine in ten within 7%; the line of largest area was the one that is measured strongest in 8 of 10 crystals (whose spectra we took from memory), and no efficiency was set against a measured one."}, "notes": ["Strongest means of largest area. Widths aren't calculated, and a narrow line may stand taller.", "Only a few kinds of bond are examined in naming a mode's motion, so it may also stretch others.", "The remaining notes are on the crystal's structure and ground state.", "The gap in r²SCAN is typically 20 to 30% too narrow, by our tests."], "caution": "Some of these results are doubtful; see the notes after them.", "structure": {"cell": {"a": 8.136, "b": 6.319, "c": 11.138}, "sites": [["Rb", "4c", 0.009, 0.25, 0.1979], ["Rb", "4c", 0.3462, 0.25, 0.9151], ["Mg", "4c", 0.2762, 0.25, 0.5794], ["H", "4c", 0.188, 0.25, 0.4259], ["H", "4c", 0.5013, 0.25, 0.5801], ["H", "8d", 0.1935, 0.0126, 0.6534]], "relaxed_in": "r²SCAN", "starting_structure": "a calculated one from the Materials Project"}, "values": {"lines_allowed_by_symmetry": 42, "strongest_line_cm-1": 1370, "strongest_line_percent_of_area": 59, "strongest_line_efficiency_1e-9_per_cm_per_sr": 160, "total_efficiency_1e-9_per_cm_per_sr": 270, "lines": [{"frequency_cm-1": 38, "symmetry": "Ag", "area_percent_of_strongest": null, "kinetic_energy_and_motion": "Rb 95%"}, {"frequency_cm-1": 42, "symmetry": "B3g", "area_percent_of_strongest": null, "kinetic_energy_and_motion": "Rb 95%"}, {"frequency_cm-1": 46, "symmetry": "B1g", "area_percent_of_strongest": null, "kinetic_energy_and_motion": "Rb 92%"}, {"frequency_cm-1": 47, "symmetry": "B2g", "area_percent_of_strongest": null, "kinetic_energy_and_motion": "Rb 99%"}, {"frequency_cm-1": 54, "symmetry": "B1g", "area_percent_of_strongest": 3, "kinetic_energy_and_motion": "Rb 94%"}, {"frequency_cm-1": 57, "symmetry": "Ag", "area_percent_of_strongest": 2, "kinetic_energy_and_motion": "Rb 96%"}, {"frequency_cm-1": 58, "symmetry": "B3g", "area_percent_of_strongest": 3, "kinetic_energy_and_motion": "Rb 98%"}, {"frequency_cm-1": 58, "symmetry": "B2g", "area_percent_of_strongest": "<1", "kinetic_energy_and_motion": "Rb 95%"}, {"frequency_cm-1": 59, "symmetry": "Ag", "area_percent_of_strongest": 2, "kinetic_energy_and_motion": "Rb 96%"}, {"frequency_cm-1": 68, "symmetry": "Ag", "area_percent_of_strongest": "<1", "kinetic_energy_and_motion": "Rb 94%"}, {"frequency_cm-1": 80, "symmetry": "B2g", "area_percent_of_strongest": "<1", "kinetic_energy_and_motion": "Rb 98%"}, {"frequency_cm-1": 86, "symmetry": "B2g", "area_percent_of_strongest": "<1", "kinetic_energy_and_motion": "Rb 95%"}, {"frequency_cm-1": 134, "symmetry": "B1g", "area_percent_of_strongest": "<1", "kinetic_energy_and_motion": "Mg 72%; shifts MgH₄ groups"}, {"frequency_cm-1": 138, "symmetry": "B3g", "area_percent_of_strongest": "<1", "kinetic_energy_and_motion": "Mg 74%, H 25%; shifts MgH₄ groups"}, {"frequency_cm-1": 145, "symmetry": "Ag", "area_percent_of_strongest": "<1", "kinetic_energy_and_motion": "Mg 79%; shifts MgH₄ groups"}, {"frequency_cm-1": 146, "symmetry": "B3g", "area_percent_of_strongest": "<1", "kinetic_energy_and_motion": "H 83%; turns MgH₄ groups"}, {"frequency_cm-1": 158, "symmetry": "B2g", "area_percent_of_strongest": "<1", "kinetic_energy_and_motion": "Mg 84%; shifts MgH₄ groups"}, {"frequency_cm-1": 169, "symmetry": "Ag", "area_percent_of_strongest": "<1", "kinetic_energy_and_motion": "Mg 80%; shifts MgH₄ groups"}, {"frequency_cm-1": 169, "symmetry": "B2g", "area_percent_of_strongest": "<1", "kinetic_energy_and_motion": "Mg 85%; shifts MgH₄ groups"}, {"frequency_cm-1": 234, "symmetry": "B1g", "area_percent_of_strongest": "<1", "kinetic_energy_and_motion": "H 95%; turns MgH₄ groups"}, {"frequency_cm-1": 287, "symmetry": "Ag", "area_percent_of_strongest": "<1", "kinetic_energy_and_motion": "H 91%; turns MgH₄ groups"}, {"frequency_cm-1": 314, "symmetry": "B3g", "area_percent_of_strongest": 3, "kinetic_energy_and_motion": "H 99%; turns MgH₄ groups"}, {"frequency_cm-1": 331, "symmetry": "B2g", "area_percent_of_strongest": 1, "kinetic_energy_and_motion": "H 97%; turns MgH₄ groups"}, {"frequency_cm-1": 350, "symmetry": "B1g", "area_percent_of_strongest": "<1", "kinetic_energy_and_motion": "H 99%; turns MgH₄ groups"}, {"frequency_cm-1": 568, "symmetry": "Ag", "area_percent_of_strongest": 3, "kinetic_energy_and_motion": "H 97%; bends MgH₄ groups"}, {"frequency_cm-1": 599, "symmetry": "B1g", "area_percent_of_strongest": 5, "kinetic_energy_and_motion": "H 100%; bends MgH₄ groups"}, {"frequency_cm-1": 603, "symmetry": "B2g", "area_percent_of_strongest": 2, "kinetic_energy_and_motion": "H 97%; bends MgH₄ groups"}, {"frequency_cm-1": 617, "symmetry": "B3g", "area_percent_of_strongest": 1, "kinetic_energy_and_motion": "H 98%; bends MgH₄ groups"}, {"frequency_cm-1": 625, "symmetry": "B1g", "area_percent_of_strongest": "<1", "kinetic_energy_and_motion": "H 92%; bends MgH₄ groups"}, {"frequency_cm-1": 628, "symmetry": "B3g", "area_percent_of_strongest": "<1", "kinetic_energy_and_motion": "H 94%; bends MgH₄ groups"}, {"frequency_cm-1": 632, "symmetry": "Ag", "area_percent_of_strongest": "<1", "kinetic_energy_and_motion": "H 95%; bends MgH₄ groups"}, {"frequency_cm-1": 667, "symmetry": "B2g", "area_percent_of_strongest": 1, "kinetic_energy_and_motion": "H 96%; bends MgH₄ groups"}, {"frequency_cm-1": 689, "symmetry": "Ag", "area_percent_of_strongest": "<1", "kinetic_energy_and_motion": "H 95%; bends MgH₄ groups"}, {"frequency_cm-1": 743, "symmetry": "B2g", "area_percent_of_strongest": "<1", "kinetic_energy_and_motion": "H 96%; bends MgH₄ groups"}, {"frequency_cm-1": 1217, "symmetry": "Ag", "area_percent_of_strongest": 7, "kinetic_energy_and_motion": "H 97%; stretches Mg–H antisymmetrically"}, {"frequency_cm-1": 1232, "symmetry": "B2g", "area_percent_of_strongest": 5, "kinetic_energy_and_motion": "H 97%; stretches Mg–H antisymmetrically"}, {"frequency_cm-1": 1255, "symmetry": "B1g", "area_percent_of_strongest": 5, "kinetic_energy_and_motion": "H 97%; stretches Mg–H antisymmetrically"}, {"frequency_cm-1": 1256, "symmetry": "B3g", "area_percent_of_strongest": 7, "kinetic_energy_and_motion": "H 97%; stretches Mg–H antisymmetrically"}, {"frequency_cm-1": 1285, "symmetry": "Ag", "area_percent_of_strongest": 13, "kinetic_energy_and_motion": "H 97%; stretches Mg–H antisymmetrically"}, {"frequency_cm-1": 1294, "symmetry": "B2g", "area_percent_of_strongest": "<1", "kinetic_energy_and_motion": "H 97%; stretches Mg–H antisymmetrically"}, {"frequency_cm-1": 1370, "symmetry": "Ag", "area_percent_of_strongest": 100, "kinetic_energy_and_motion": "H 100%; stretches Mg–H symmetrically"}, {"frequency_cm-1": 1376, "symmetry": "B2g", "area_percent_of_strongest": "<1", "kinetic_energy_and_motion": "H 100%; stretches Mg–H symmetrically"}], "optical_modes_by_where_symmetry_allows_them": {"Raman": "13Ag + 8B1g + 13B2g + 8B3g", "infrared": "12B1u + 7B2u + 12B3u", "neither Raman nor infrared": "8Au"}, "mean_electronic_permittivity": 2.67}, "ground_state": {"method": "r²SCAN", "program": "dft", "energy_above_hull_meV_per_atom": 27, "magnetic_order": "none"}, "notes_on_the_results": {"notes": ["Its lines under 50 cm⁻¹ aren't counted among the strongest, in the shares or in the efficiencies. They lie close to the laser's own line, and their areas go nearly as the inverse square of an unsure frequency. As calculated, and in percent of the strongest line above 50 cm⁻¹, those areas are 3 at 38, under 1 at 42, under 1 at 46 and 1 at 47 cm⁻¹.", "In the vibration at 1370 cm⁻¹, with the largest move of an atom taken as 0.1 Å, the first-order changes of length include +0.07 to +0.10 Å for Mg–H (1.83 to 1.85 Å long, and changing most at 1.84) and −0.09 to +0.02 Å for Rb–H (2.81 to 3.30 Å long, and changing most at 2.87).", "For the three strongest lines above 50 cm⁻¹, the sites with at least 15% of the kinetic energy are: H3 (60%), H2 (24%) and H1 (16%) in the Ag line at 1370 cm⁻¹; H2 (73%) and H3 (20%) in the Ag line at 1285 cm⁻¹; H1 (77%) and H3 (19%) in the Ag line at 1217 cm⁻¹. An element's sites are numbered in the structure's order.", "The polar mode at 86 cm⁻¹ is so soft that a small error in the forces would move it far.", "In its harmonic spectrum, by frozen waves, a mode at Γ or on the zone's boundary is too soft, beside the calculation's noise, to be sure of its frequency or that it's real.", "The remaining notes are on the crystal's structure and ground state.", "The crystal lies 27 meV per atom above another structure of this formula, one built by analogy in space group I4/mmm."]}, "run_times": {"this_property": ["r²SCAN DFPT Γ-point phonons, permittivity and Born charges with their ground state (28 atoms, 16 k-points, further k-points of its own for the field's response): 49 s on 16 vCPUs (Intel Xeon).", "r²SCAN DFPT Raman tensors and χ⁽²⁾ with their ground state (28 atoms, 12 k-points, 24-point k-mesh for the density and further k-points of its own for the field's response): 1.9 min on 16 vCPUs (Intel Xeon).", "Together these used 44 vCPU-minutes."]}}